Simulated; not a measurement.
{"formula": "Ce4O4S3", "space_group": "Pbam", "property": "a calculation that gave no result", "of": {"calculation": "harmonic phonons", "settings": {"functional": "r2SCAN", "listed": true}}, "method": {"name": "harmonic phonons, for the crystal as relaxed in r²SCAN", "program": "dft"}, "notes": ["The remaining notes are on the crystal's structure and ground state.", "r²SCAN leaves the 4f electron of trivalent Ce at the Fermi level, which can make an insulator a metal. A partly filled 4f shell has several states in r²SCAN, and a calculation can end in one that is up to 0.1 eV per atom above the lowest.", "Without a U, r²SCAN can turn an insulating oxide or halide with moments into a metal.", "r²SCAN can give a metal moments that are too large, or that the real one lacks, and can choose the wrong order."], "caution": "The crystal's structure or ground state is in some doubt; see the notes after the results.", "structure": {"cell": {"a": 6.852, "b": 14.755, "c": 3.953}, "sites": [["Ce", "4g", 0.2084, 0.3418, 0], ["Ce", "4h", 0.2171, 0.5773, 0.5], ["O", "4g", 0.1188, 0.6221, 0], ["O", "4h", 0.1397, 0.4289, 0.5], ["S", "2a", 0, 0, 0], ["S", "4h", 0.0058, 0.2201, 0.5]], "relaxed_in": "r²SCAN", "starting_structure": "a measured one from the Crystallography Open Database"}, "ground_state": {"method": "r²SCAN", "program": "dft", "energy_above_hull_meV_per_atom": 0, "magnetic_order": "ferrimagnetic", "kind_of_order_is_decided_in_this_method": false}, "notes_on_the_results": {"notes": ["It was stopped before it finished.", "The remaining notes are on the crystal's structure and ground state.", "The magnetic order is undecided, since the lowest states are too close to rank with confidence."]}, "run_times": {"this_calculation": ["r²SCAN single point, 36 runs (22 atoms, 96 k-points, spin-polarised): 16 to 62 min each on 16 vCPUs (AMD EPYC), summing to 24 h.", "r²SCAN single point, with its SCF unconverged, 126 runs (44 atoms, 48 k-points, spin-polarised): 17 to 57 min each on 16 vCPUs (AMD EPYC), summing to 81 h.", "Together these used 1680 vCPU-hours."]}}